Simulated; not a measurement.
{"formula": "Sr3TaO6", "space_group": "C2/m", "property": "plasma frequency and Fermi velocity", "method": {"name": "r²SCAN", "program": "The DFT code and BoltzTraP2 26.3.1", "known_error": "In our tests on 28 metals, its plasma frequencies missed the measured ones by 13% in the median and were mostly too high, most of all in the magnets Fe and FeSn, at 1.7 and 2.6 times the measured."}, "notes": ["BoltzTraP2 interpolated the bands from 968 irreducible k-points. The sums over the Fermi surface are at 300 K, without spin–orbit coupling. The plasma frequency is Drude's, unscreened. All electrons are taken to have one mean free path λ, which isn't calculated. Correlations that make electrons heavier are left out.", "These are the figures of the magnetic order that is given, and can change much with that order.", "The remaining notes are on the crystal's structure and ground state.", "r²SCAN can give a metal moments that are too large, or that the real one lacks, and can choose the wrong order."], "caution": "The crystal's structure or ground state is in some doubt; see the notes after the results.", "values": {"plasma_frequency_eV": 0.74, "rms_fermi_velocity_1e5_m_per_s": 0.96, "resistivity_times_mean_free_path_1e-16_ohm_m2": 92.6, "lowest_plasma_frequency_eV": 0.62, "highest_plasma_frequency_eV": 0.9, "resistivity_times_mean_free_path_along_best_axis_1e-16_ohm_m2": 67.3, "resistivity_times_mean_free_path_along_worst_axis_1e-16_ohm_m2": 131, "spin_polarisation_of_current_percent": -100}, "structure": {"cell": {"a": 10.259, "b": 6.016, "c": 6.008, "beta": 123.45}, "sites": [["Sr", "2a", 0, 0, 0], ["Sr", "4i", 0.245, 0, 0.7157], ["Ta", "2d", 0, 0.5, 0.5], ["O", "4i", 0.2853, 0, 0.1649], ["O", "8j", 0.0692, 0.2694, 0.3501]], "relaxed_in": "r²SCAN", "starting_structure": "a calculated one from the Alexandria database"}, "ground_state": {"method": "r²SCAN", "program": "dft", "energy_above_hull_meV_per_atom": 104, "magnetic_order": "ferromagnetic"}, "notes_on_the_results": {"notes": ["The plasma frequency is 0.90 eV at 26° from the normal to the ab plane, 0.68 at 6° from [10−1] and 0.62 along b, with a root mean square of 0.74.", "The resistivity times λ is 67.3 × 10⁻¹⁶ Ω m² at 25° from the normal to the ab plane, 101 at 4° from [10−1] and 131 along b, with a harmonic mean of 92.6.", "The mean plasma frequency is 0.00 eV for the majority spin and 0.74 eV for the minority spin, which add in squares. In these sums the two spins have 0.00 and 0.35 states per eV and atom. With one relaxation time, the current's spin polarisation is 100%, in favour of the minority spin.", "The remaining notes are on the crystal's structure and ground state.", "The crystal's carriers and moments are those of holes in its anions' p bands. A functional without exact exchange spreads such holes too far, and so can a hybrid on the same symmetric structure. A real crystal would probably trap them, on single anions or in bonds between two, and not be a magnetic metal."]}, "run_times": {"this_property": ["r²SCAN single point with band energies, 5 runs (10 atoms, 576 k-points, spin-polarised): from 16 s (bands at 150 k-points) to 37 s (bands at 968 k-points) on 16 vCPUs (AMD EPYC), summing to 2.4 min.", "BoltzTraP2, band interpolation and Boltzmann transport, 3 runs (10 atoms, 10 bands): from 5 s (150 irreducible k-points) to 8 s (968 irreducible k-points) on 4 vCPUs (Intel Xeon), summing to 19 s.", "Together these used 40 vCPU-minutes."]}}